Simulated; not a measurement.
{"formula": "AgHg2AlS4", "space_group": "I-42m", "property": "point defect", "of": {"defect": "Li on Hg's site"}, "method": {"name": "r²SCAN supercell at one k-point, searched from several starting structures in PBEsol, corrected for its size, and set against HSE06's band edges", "program": "VASP 6.6.1, with our DFT code for the band edges and the permittivity, and pydefect 0.10.1 for the correction", "known_error": "Twenty-four acceptors' levels were 0.26 eV from measured ones on average, and mostly too deep; formation energies were 0.5 eV off for Schottky and Frenkel pairs, nearly all in halides, and a like calculation of neutral oxygen vacancies was 0.8 eV off."}, "notes": ["Charges from +3 to −1 were calculated, in a supercell of 48 atoms whose images lie 10.8 Å apart. There, at one mean-value k-point, away from Γ, VASP relaxed 14 defect structures with PBEsol, and then, with r²SCAN, the best at each charge that the defect held. A relaxation stops, often at its first step in the second functional, once it is predicted to gain under 4 meV more in the first or 8 meV in the second, and that gain is counted. One that runs out of steps may have up to 50 meV left. The size correction (after Kumagai and Oba) uses a static permittivity of 12.3 to 17.8 by axis.", "This Li has no valence electron left to give once the defect's charge is −1, so at +1 the further holes are on the host's atoms. Only the nearest neighbours are listed, so longer bonds may be left out.", "The remaining notes are on the crystal's structure and ground state.", "r²SCAN puts Cu's and Ag's filled d levels too high, so such a compound's gap is typically 0.6 to 1.1 eV too narrow, and can close."], "caution": "Some of these results are doubtful; see the notes after them.", "structure": {"cell": {"a": 5.837, "c": 11.056}, "sites": [["Ag", "2a", 0, 0, 0], ["Hg", "4d", 0, 0.5, 0.25], ["Al", "2b", 0, 0, 0.5], ["S", "8i", 0.2283, 0.2283, 0.3865]], "relaxed_in": "r²SCAN", "starting_structure": "a calculated one, made by putting other elements into a structure from the Materials Project or the Crystallography Open Database and relaxing it with the learned potential PET-OMat"}, "values": {"host_band_gap_eV": 1.57, "stable_charges": [-1], "further_charges_may_be_stable": true, "transition_levels": [], "formation_energy_with_fermi_level_at_valence_band_top_eV": {"-1": 1.1}, "formation_energy_with_fermi_level_in_mid_gap_eV": 0.32, "growth_for_these_energies": {"favours_the_defect": "most", "chemical_potentials_from_elements_at_0_K_eV": {"Li": -2.44, "Hg": -0.45}, "in_equilibrium_with": ["the phases into which the crystal would decompose, in its place", "solid HgS from the Materials Project", "solid AgAlS₂ from the Materials Project", "solid AgS₂ (structure by analogy)", "solid Ag₂HgS₂ from Alexandria", "solid LiAgAl₂S₄ from OQMD"]}}, "ground_state": {"method": "r²SCAN", "program": "our DFT code", "energy_above_hull_meV_per_atom": 22, "magnetic_order": "none"}, "notes_on_the_results": {"notes": ["Aligned by the mean electrostatic potential, HSE06's valence-band top lies 0.49 eV below r²SCAN's, and its conduction-band bottom 0.21 eV above r²SCAN's, whose gap is 0.86 eV with the supercell's settings. These values leave out spin–orbit coupling, which narrows the ground state's gap by 0.03 eV. Unless it is said below, a deep level stays put while those edges move, so its depth changes by that edge's shift.", "At a charge of −1, it has 4 S at 2.46 Å, where Hg had 4 S at 2.56 Å. At a charge of +1, it has 4 S at 2.39 to 2.57 Å, where Hg had 4 S at 2.56 Å, and 2 S atoms have moved 0.8 Å off their sites, and two S have formed a bond of 2.14 Å.", "These energies put the crystal 22 meV per atom above its competing phases of other formulas, which is within the functional's error, so it is taken as level with them, which narrows the chemical potentials' range or fixes them.", "At a charge of +1, but for the move of the valence-band top to HSE06's, holes are bound hardly more deeply than in the perfect crystal, if at all, and may lie on the host. So that charge isn't counted. Whether a charge more positive than −1 is stable isn't known, since that turns on an energy that this method can't give.", "These numbers aren't settled, and are only for information. With the Fermi level at the valence-band top, the formation energy came out at 1.02 eV at a charge of +3, 0.76 eV at +2 and 0.71 eV at +1. Counted from the valence-band top, the runs put the level (+1/−1) at 0.20 eV.", "With the Fermi level less than 0.46 eV below the conduction-band bottom its energy is below zero, so it would form until it had pushed the Fermi level back."]}, "run_times": {"this_property": ["Our DFT code, HSE06 single point with band energies (8 atoms, 75 k-points, bands at 2 k-points): 39 s on 16 vCPUs (AMD EPYC).", "Our DFT code, r²SCAN single point with band energies (8 atoms, 5×5×5 k-mesh, bands at 4 k-points): 10 s on 4 vCPUs (AMD EPYC).", "Our DFT code, r²SCAN DFPT Γ-point phonons, permittivity and Born charges with their ground state (8 atoms, 147 k-points, 8×8×8 k-mesh for the density and further k-points of its own for the field's response): 38 s on 16 vCPUs (AMD EPYC).", "Our DFT code, r²SCAN DFPT Γ-point phonons with their ground state (8 atoms, 432 k-points): 45 s on 16 vCPUs (AMD EPYC).", "pydefect, finite-size charge corrections, 15 runs: 2 to 5 s each on 4 vCPUs, summing to 42 s.", "Its runs, timed or not, include those on the perfect crystal, and any on an element, but not those behind its hull of competing phases."]}}